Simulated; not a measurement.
{"formula": "Sr3Cu2O4F2", "space_group": "I4/mmm", "property": "relaxed structure and formation energy", "method": {"name": "r²SCAN", "program": "dft", "known_error": "On oxides and halides in our tests, it missed measured formation enthalpies by 0.07 eV per atom and volumes by 1% on average. Its competing phases and elements may have used any of our builds. Put on one zero, their energies agreed within 0.13 meV per atom in nine of ten, but about one magnetic run in fifty ended in another state."}, "notes": ["A learned potential took the relaxation's first steps, and DFT finished it. No distortion of lower symmetry was looked for, except any that an order of spins or orbitals brings, so the crystal may be unstable against one.", "The hull is built from a list of measured and predicted phases of these elements, in the same method. Most of those were relaxed by a learned potential and then loosely by DFT, which in a few left the potential's cell as it was.", "In our tests the cohesive energies of 22 transition metals missed by 0.4 eV per atom on average, and a compound carries its elements' errors in proportion.", "A label such as Sr1 counts that element's sites, in the structure's order.", "The formation energy is relative to fcc Sr (ferromagnetic in r²SCAN, unlike the real metal; the moments lower that metal by about 8 meV per Sr atom), fcc Cu, O₂ molecules and F₂ molecules.", "Our list of phases has no other structure of this formula, so none was compared.", "Its gap is called direct or indirect in the zone of the magnetic cell, which is twice as large as the crystal's primitive cell and folds its bands.", "r²SCAN can choose the wrong magnetic order, or give one to a crystal that really has none."], "caution": "Some of these results are doubtful; see the notes after them.", "values": {"formation_energy_eV_per_atom": -2.537, "energy_above_hull_meV_per_atom": 31, "cohesive_energy_eV_per_atom": 4.93, "band_gap_eV": 0.38, "gap_is_direct": false, "least_direct_gap_eV": 1.27, "density_g_per_cm3": 5.4, "volume_Å3_per_atom": 13.76, "magnetic_order": "antiferromagnetic", "kind_of_order_is_decided_in_this_method": true, "net_moment_μB_per_formula_unit": 0.0, "dimensions_of_bonding": 3, "is_polar": false, "nearest_neighbours_Å": {"Cu–O": 1.94, "Sr–F": 2.47, "Sr–O": 2.55}, "neighbours": {"Sr1": "8 O at 2.61 Å [distorted SrO₈ cube]", "Sr2": "5 F (1 at 2.47 and 4 at 2.85 Å) and 4 O at 2.55 Å", "Cu": "4 O at 1.94 Å and 1 F at 2.53 Å [CuO₄ square]", "O": "2 Cu at 1.94 Å (177° apart) and 4 Sr (2 at 2.55 and 2 at 2.61 Å)", "F": "5 Sr (1 at 2.47 and 4 at 2.85 Å) and 1 Cu at 2.53 Å"}, "shortest_distances_of_other_pairs_Å": {"Sr–Cu": 3.22, "Cu–Cu": 3.39, "Sr–Sr": 3.41}, "lowest_mixture_of_other_formulas": [{"formula": "SrCuO2", "space_group": "Cmcm", "share_of_atoms": 0.727, "formation_energy_eV_per_atom": -1.941, "structure_is_from": "the Materials Project"}, {"formula": "SrF2", "space_group": "Fm-3m", "share_of_atoms": 0.273, "formation_energy_eV_per_atom": -4.24, "structure_is_from": "the Materials Project"}], "energy_above_that_mixture_meV_per_atom": 31}, "structure": {"cell": {"a": 3.87, "c": 20.22}, "sites": [["Sr", "2a", 0, 0, 0], ["Sr", "4e", 0, 0, 0.1688], ["Cu", "4e", 0, 0, 0.4161], ["O", "8g", 0, 0.5, 0.0864], ["F", "4e", 0, 0, 0.2911]], "relaxed_in": "r²SCAN", "before_relaxation": {"source": "a calculated one from the Open Quantum Materials Database", "space_group": "I4/mmm", "cell": {"a": 3.849, "c": 20.279}, "sites": [["Sr", "2a", 0, 0, 0], ["Sr", "4e", 0, 0, 0.169], ["Cu", "4e", 0, 0, 0.4168], ["O", "8g", 0, 0.5, 0.0858], ["F", "4e", 0, 0, 0.2902]]}}, "notes_on_the_results": {"notes": ["Through its 8 O, Sr1 shares faces with 2 Sr, edges with 4 Sr and 8 Cu, and corners with 8 Sr. Through its 4 O and 5 F, Sr2 shares faces with 5 Sr and 4 Cu, edges with 4 Sr, and corners with 8 Sr and 1 Cu. Through its 4 O and 1 F, Cu shares faces with 4 Sr, edges with 4 Sr, and corners with 1 Sr and 4 Cu (Cu–O–Cu 177°).", "Without a U, the gap in r²SCAN of a compound with moments on an open d shell can be several times too narrow."]}, "run_times": {"relaxation_and_ground_state": ["The learned potential PET-MAD, first guess at the structure, which DFT may not use (11 atoms): 13 s on 4 vCPUs (AMD EPYC).", "r²SCAN single point, 10 runs: from 9 s (11 atoms, 72 k-points, spin-polarised) to 28 s (22 atoms, 100 k-points, spin-polarised, light settings) on 4 vCPUs (AMD EPYC), summing to 2.8 min.", "r²SCAN single point, 5 runs (22 atoms, spin-polarised): from 9 s to 11 s (both of those: 100 k-points, light settings) on 16 vCPUs (AMD EPYC), summing to 49 s.", "r²SCAN relaxation, 6 runs (spin-polarised): from 13 s (11 atoms, 256 k-points, 6 steps) to 27 s (22 atoms, 128 k-points, 5 steps) on 16 vCPUs (AMD EPYC), summing to 96 s.", "r²SCAN single point with band energies, 6 runs (22 atoms, 128 k-points, spin-polarised): from 16 s (bands at 27 k-points) to 30 s (bands at 21 k-points) on 16 vCPUs, summing to 2.3 min.", "Together these used 87 vCPU-minutes."]}}